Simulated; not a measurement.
{"formula": "Na2CuNiF6", "space_group": "P2_1/c", "property": "altermagnetism and spin splitting", "method": {"name": "r²SCAN+U (U = 3 eV on Cu and 2.4 eV on Ni)", "program": "dft", "known_error": "Its classing of a given order agreed with a second analysis for all 137 antiferromagnets in our tests, and r²SCAN overstated the largest splitting by 40% in the one metal that we set against photoemission (Yang et al., arXiv:2405.12575)."}, "notes": ["In the calculated order, spins are opposed in all of the Cu–Ni pairs at 3.78 Å and in none at 4.01 Å. The real crystal's pattern can be another.", "The remaining notes are on the crystal's structure and ground state.", "In our tests on five chlorides and bromides, the gap in r²SCAN with a U was up to 1.5 eV too narrow. We have tested no fluoride, whose gap may be several eV too narrow.", "r²SCAN+U can choose the wrong magnetic order, or give one to a crystal that really has none.", "Where Cu is beyond divalent, the gap and the moments can be false: r²SCAN with a U gave both to LaCuO₃, whose films are paramagnetic metals (Wang et al., arXiv:2504.07369, 2025)."], "caution": "The crystal's structure or ground state is in some doubt; see the notes after the results.", "structure": {"cell": {"a": 5.244, "b": 5.446, "c": 9.496, "beta": 122.46}, "sites": [["Na", "4e", 0.2246, 0.0583, 0.7453], ["Cu", "2a", 0, 0, 0], ["Ni", "2d", 0.5, 0, 0.5], ["F", "4e", 0.1396, 0.2086, 0.4472], ["F", "4e", 0.2342, 0.6995, 0.4389], ["F", "4e", 0.3736, 0.0408, 0.2653]], "relaxed_in": "r²SCAN+U (U = 3 eV on Cu and 2.4 eV on Ni)", "starting_structure": "a calculated one from the Alexandria database"}, "values": {"is_altermagnet": true, "largest_spin_moment_within_a_sphere_μB": 1.73, "wave_type": "d", "mean_splitting_in_the_top_1_eV_of_filled_states_eV": 0.008, "mean_splitting_in_the_bottom_1_eV_of_empty_states_eV": 0.002, "largest_splitting_in_those_filled_states_eV": 0.057, "is_clearly_below_other_sorts_of_order": true, "best_other_order_less_best_altermagnet_meV_per_magnetic_atom": 0.6}, "ground_state": {"method": "r²SCAN+U", "program": "dft", "energy_above_hull_meV_per_atom": 7, "magnetic_order": "antiferromagnetic"}, "notes_on_the_results": {"notes": ["It is an altermagnet, of d-wave type. No translation or inversion takes one spin's atoms to the other's, but a twofold screw rotation does. So the two spins' bands are split, with a sign that changes across two surfaces through Γ. Of the orders that were searched, the best that isn't an altermagnet lies 0.6 meV per Cu or Ni atom higher. That compares the best order of each sort on the structure and k-points of the search's rougher runs, and so leaves out what each gains by relaxing. An order that alternates from cell to cell is no altermagnet. For each of the 7 distinct ways to double the cell, the one that is most like this order was also run, with no atom moved from this order's own relaxed structure. The lowest of those, which alternates across the (001) planes, lies 0.6 meV per Cu or Ni atom higher. The energy that is given for the best other order counts the lowest of the doubled cells too.", "The splittings leave out spin–orbit coupling, and are between each band and the same band of the other spin at its k-point. A mean splitting is over a mesh of 1,009 k-points that is skewed to keep off the planes where symmetry allows no splitting. The largest splitting found in the top 1 eV of the filled states is 0.057 eV, between −0.76 and −0.70 eV from the valence top, at a point near k = (0.36, 0.23, −0.77). Bands are paired in order of energy, which understates a splitting where they cross. Here k is in the reciprocal axes of the conventional cell.", "The remaining notes are on the crystal's structure and ground state.", "In rougher runs, whose k-points may differ, another magnetic order lies only 1.2 meV per Cu or Ni atom above the one that is given, and has a gap in r²SCAN+U that is about 0.4 eV narrower."]}, "run_times": {"this_property": ["r²SCAN+U single point with band energies, 2 runs (20 atoms, 168 k-points, bands at 252 k-points, spin-polarised): 66 to 81 s each on 16 vCPUs (Intel Xeon).", "r²SCAN+U single point, 8 runs (spin-polarised): from 22 s to 84 s (both of those: 40 atoms, 48 k-points) on 16 vCPUs, summing to 6.5 min.", "Together these used 2.4 vCPU-hours."]}}